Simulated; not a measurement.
{"formula": "MgCr2O4", "space_group": "Cmcm", "property": "relaxed structure and ground state", "method": {"name": "optB88-vdW", "program": "VASP 6.6.1", "in_general": "The crystal is relaxed with density functional theory in VASP, a plane-wave PAW code, using optB88-vdW, a nonlocal van der Waals functional, with spin. DFT starts from a learned potential's guess (PET-MAD or PET-OMat) where that lies near the starting structure, and from the starting structure too where the guess goes far. A few collinear magnetic orders are tried wherever a moment survives, and the relaxation keeps the starting symmetry unless such an order lowers it. All this is at 0 K, for perfectly ordered crystals, without zero-point energy, spin–orbit coupling or a Hubbard U. VASP gives the energies, forces and stresses, and our own optimiser moves the atoms and the cell, with the stress corrected for the finite cutoff.", "caveats": ["This functional's exchange is a GGA's, which makes a magnetic insulator's gap far too narrow, or closes it. In our test rev-vdW-DF2 gave NiCl₂ 1.0 eV, where HSE06 gave 4.2."]}, "notes": ["This functional's exchange is a GGA's, which makes a magnetic insulator's gap far too narrow, or closes it. In our test rev-vdW-DF2 gave NiCl₂ 1.0 eV, where HSE06 gave 4.2."], "values": {"volume_Å3_per_atom": 9.39, "density_g_per_cm3": 4.86, "formation_energy_eV_per_atom": -2.419, "band_gap_eV": 1.54, "least_direct_gap_eV": 1.59, "magnetic_order": "antiferromagnetic", "net_spin_moment_μB_per_formula_unit": 0.0, "largest_atomic_spin_moment_μB": 2.26}, "structure": {"cell": {"a": 2.819, "b": 9.58, "c": 9.739}, "sites": [["Mg", "4c", 0, 0.113, 0.25], ["Cr", "8f", 0, 0.3668, 0.0723], ["O", "4a", 0, 0, 0], ["O", "4c", 0, 0.4611, 0.25], ["O", "8f", 0, 0.2729, 0.6148]], "relaxed_in": "optB88-vdW", "starting_structure": "a calculated one from the Materials Project", "before_relaxation": {"space_group": "Cmcm", "cell": {"a": 2.926, "b": 9.672, "c": 9.829}, "sites": [["Mg", "4c", 0, 0.1092, 0.25], ["Cr", "8f", 0, 0.3668, 0.0717], ["O", "4a", 0, 0, 0], ["O", "4c", 0, 0.4633, 0.25], ["O", "8f", 0, 0.2703, 0.6136]]}}, "notes_on_the_results": {"notes": ["Relaxed MgCr₂O₄: space group Cmcm, 14 atoms in the primitive cell, 9.39 Å³ per atom, 4.86 g/cm³", "Neighbours: Mg has 8 O (2 at 2.03, 4 at 2.22 and 2 at 2.66 Å). Cr has 6 O (1 at 1.95, 2 at 1.99 and 3 at 2.03 Å) [CrO₆ octahedron, angles 84 to 97°]. O1 has 4 Cr at 2.03 Å and 2 Mg at 2.66 Å. O2 has 2 Cr at 1.95 Å and 2 Mg at 2.03 Å. O3 has 3 Cr (2 at 1.99 and 1 at 2.03 Å) and 2 Mg at 2.22 Å. The shortest Mg–Mg distance is 2.82 Å, Cr–Cr 2.82 Å and Mg–Cr 2.98 Å.", "Formation energy: −2.419 eV per atom, from hcp Mg (space group P6_3/mmc), antiferromagnetic bcc Cr (space group Im-3m) and O₂ molecules.", "Magnetism: antiferromagnetic, with no net moment. Spins are opposed in all of the Cr–Cr pairs at 2.82 Å and in none at 2.91 Å. The pairs that O bridges at over 140° are Cr–O–Cr at 4.05 Å (180°), all opposed. The moments within atomic spheres, whose radii are about 0.4 of each atom's shortest bond and so grow with it, are Cr ±2.26, O2 ±0.04 μB.", "This is the lowest state found from 14 collinear starts. On the structure relaxed from parallel spins, rougher runs with fewer k-points give the states these energies in meV per Cr, by the share of Cr–Cr pairs that are opposed: all at 2.89 Å, all at 2.91 Å, none at 3.45 Å and none at 4.10 Å, −101; this order (all at 2.89 Å, none at 2.91 Å, none at 3.45 Å and all at 4.10 Å), −98; all at 2.89 Å, all at 2.91 Å, all at 3.45 Å and none at 4.10 Å, −98; all at 2.89 Å, none at 2.91 Å, all at 3.45 Å and all at 4.10 Å, −95; parallel, 0. With each relaxed and with the full k-points, this state lies 122 meV per Cr below parallel spins. The order that is lowest in the list ends 1.3 meV per Cr above this one. The list leaves out further states, from −63 up.", "This order strains the crystal by up to 0.2% and shifts atoms by up to 0.02 Å, which is averaged out in the structure above.", "Band gap (optB88-vdW): 1.54 eV, indirect. The least direct gap is 1.59 eV. That is in the zone of the magnetic cell, which is twice as large as the crystal's primitive cell and folds its bands."]}, "run_times": {"this_calculation": ["VASP, optB88-vdW single point, 10 runs (14 atoms): from 46 s (80 k-points, light settings) to 4.7 min (80 k-points, spin-polarised, light settings) on 16 vCPUs, summing to 21 min.", "VASP, optB88-vdW single point, 11 runs (28 atoms, spin-polarised): from 2.2 min (40 k-points, light settings) to 8.0 min (90 k-points) on 32 vCPUs, summing to 43 min.", "The learned potential PET-OMat, finite-difference Hessian to precondition DFT's relaxation, 3 runs: from 14 s (14 atoms) to 16 s (28 atoms) on 4 vCPUs (AMD EPYC), summing to 46 s.", "VASP, optB88-vdW relaxation (14 atoms, 80 k-points, spin-polarised, 4 steps): 6.5 min on 16 vCPUs (AMD EPYC).", "VASP, optB88-vdW relaxation, 2 runs (28 atoms, 18 k-points, spin-polarised, 4 steps): 6.7 to 15 min each on 32 vCPUs.", "VASP, optB88-vdW single point with band energies (28 atoms, 90 k-points, bands at 188 k-points, spin-polarised): 33 min on 32 vCPUs (Intel Xeon).", "Together these used 60 vCPU-hours."]}}